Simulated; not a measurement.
{"formula": "Sr3CuSb2O9", "space_group": "C2/m", "property": "orbital make-up of the electronic states", "method": {"name": "r²SCAN+U (U = 3 eV on Cu), with Löwdin's projections of the states", "program": "our DFT code", "known_error": "In our tests on eleven compounds of Cr to Ni, VASP's U, which acts on other orbitals than our DFT code's, gave the d states 1 to 9 points more of the valence edge, in one made the lowest empty state another band's, and moved the d states' centre up by up to 0.4 eV and the anion's p down by up to 0.6 in the five where those were compared, while another choice of orbitals often changes a share by 10 to 60% of itself."}, "notes": ["Our DFT code projects the states on free atoms' orbitals, made orthogonal by Löwdin's method, and our own script averages over energy, so counts and shares are approximate.", "A shell's centre is the mean energy of the middle 80% of its filled states, over all its element's atoms, and its marks are the means around their 10% and 90% points. Its count includes its share of the bonds, so a formally empty shell has one too.", "What a shell has below the lowest energy that is counted, as in the 2s bands of N, O and F, is left out, so its count can be short.", "Energies are from the valence-band top, and states are counted down to −12 eV, or −17 for Sb 5s. A shell may have gaps between its marks, so its centre is a mean and needn't be a level. Weight in a distant band can pull a mark far out, and the centre too.", "The U lowers the filled states of the shell that it acts on and raises the empty ones, so these figures depend on its size.", "The shares of the highest filled and the lowest empty state are means over any states that are degenerate with them. Those within 0.3 eV can differ, since a flatter band nearby can outweigh that state.", "The rest of the states lies in shells that aren't named, such as most elements' outer s, or in no orbital, as between the atoms. Most metals' empty p shells aren't projected on, so their neighbours' counts and shares take in part of that weight.", "The empty d shell of Sr is projected on for the shares, and not for the counts.", "The d shell of Sr is wide enough to take in part of the neighbours' states, so its weight in the filled states can be too high.", "These states are calculated without spin–orbit coupling, which would split Sb 5p.", "The remaining notes are on the crystal's structure and ground state.", "In our tests on ten oxides and oxychlorides of divalent Cu, the gap in r²SCAN with a U missed measured ones by 0.4 eV on average, and was from 1.0 too narrow to 0.4 too wide.", "r²SCAN+U can choose the wrong magnetic order, or give one to a crystal that really has none.", "With a U, an order of the d orbitals can distort a crystal far more than it really does."], "caution": "The crystal's structure or ground state is in some doubt; see the notes after the results.", "structure": {"cell": {"a": 9.707, "b": 5.688, "c": 6.965, "beta": 92.54}, "sites": [["Sr", "2a", 0, 0, 0], ["Sr", "4i", 0.3363, 0, 0.3459], ["Cu", "2c", 0, 0, 0.5], ["Sb", "4i", 0.3259, 0, 0.8267], ["O", "2b", 0, 0.5, 0], ["O", "4e", 0.25, 0.25, 0], ["O", "4i", 0.1458, 0, 0.6951], ["O", "8j", 0.1029, 0.2567, 0.3334]], "relaxed_in": "r²SCAN+U (U = 3 eV on Cu)", "starting_structure": "a calculated one from the Alexandria database"}, "values": {"filled_shells": {"Cu 3d": {"electrons_per_atom": 9.1, "centre_eV": -3.5, "lower_mark_eV": -5.3, "upper_mark_eV": -1.1}, "Sb 5s": {"electrons_per_atom": 0.6, "centre_eV": -8.61, "lower_mark_eV": -10.1, "upper_mark_eV": -5.3}, "Sb 5p": {"electrons_per_atom": 1.1, "centre_eV": -5.21, "lower_mark_eV": -7.4, "upper_mark_eV": -2.5}, "O 2p": {"electrons_per_atom": 5.2, "centre_eV": -2.58, "lower_mark_eV": -5.8, "upper_mark_eV": -0.9}}, "shares_within_0.3_eV_of_the_valence_band_top_percent": {"O 2p": 59, "Cu 3d": 35, "Sb 5p": 1, "Sr 4d": 1, "the rest": 4}, "shares_within_0.3_eV_of_the_conduction_band_bottom_percent": {"Sb 5s": 38, "O 2p": 20, "Sb 5p": 7, "Cu 3d": 4, "the rest": 31}, "shares_of_the_highest_filled_state_percent": {"O 2p": 62, "Cu 3d": 34, "Sb 5p": 1, "the rest": 4}, "shares_of_the_lowest_empty_state_percent": {"Sb 5s": 40, "O 2p": 17, "Sb 5p": 7, "Cu 3d": 1, "the rest": 35}}, "ground_state": {"method": "r²SCAN+U", "program": "our DFT code", "energy_above_hull_meV_per_atom": 43, "magnetic_order": "antiferromagnetic"}, "notes_on_the_results": {"notes": ["The remaining notes are on the crystal's structure and ground state.", "The crystal's relaxation began in space group P-3m1 with 15 atoms in the primitive cell, and didn't keep that symmetry.", "The electrons with a U may settle in several states, and this is the lowest that a search found in this cell."]}, "run_times": {"this_property": ["Our DFT code, r²SCAN+U single point with density of states, 2 runs (30 atoms, 60 k-points, 480-point k-mesh for the density of states, spin-polarised): 2.6 to 3.0 min each on 16 vCPUs (AMD EPYC).", "Of these, the runs added for the analysis of the shells (methods run: r²SCAN+U) used 42 vCPU-minutes.", "Of these, the runs added for the analysis of the band edges (methods run: r²SCAN+U) used 48 vCPU-minutes.", "A calculation may also rest on runs that weren't added for it."]}}